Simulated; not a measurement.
{"formula": "Zr3Rh2PdZn3", "space_group": "P-62m", "property": "electric field gradients and quadrupole couplings", "method": {"name": "r²SCAN", "program": "our DFT code", "known_error": "In our tests on 74 crystals, 83 quadrupole couplings of various elements lay typically 10% from the measured ones, and within 25% four times in five, though small ones can be far off."}, "notes": ["The gradients are for atoms at rest. Vzz is the tensor's principal value of largest size. A coupling is the size of eQVzz/h, for the isotope's tabulated quadrupole moment Q (Stone, IAEA, INDC(NDS)-0833, 2021).", "The gradient at Pd is what is left of large parts that cancel. In our repeats of gradients over 0.3 × 10²¹ V/m² that passed our other checks, our DFT code's and VASP's sizes differed by over a quarter at 3 of 36 sites of Pd and 12 of 55 of Pt."], "caution": "Some of these results are doubtful; see the notes after them.", "values": {"sites": {"Zr": {"Vzz_1e21_V_per_m2": 3.83, "asymmetry": 0.68, "isotope": "91Zr", "quadrupole_coupling_size_MHz": 16.3, "highest_NQR_line_MHz": 4.55}, "Rh": {"Vzz_1e21_V_per_m2": 12.7, "asymmetry": 0.0}, "Pd": {"Vzz_1e21_V_per_m2": 2.02, "asymmetry": 0.0, "isotope": "105Pd", "quadrupole_coupling_size_MHz": 32.2, "highest_NQR_line_MHz": 9.66}, "Zn": {"Vzz_1e21_V_per_m2": 1.59, "asymmetry": 0.92, "Vzz_axis": "along c", "isotope": "67Zn", "quadrupole_coupling_size_MHz": 4.7, "highest_NQR_line_MHz": 1.26}}}, "structure": {"cell": {"a": 7.17, "c": 3.416}, "sites": [["Zr", "3f", 0.407, 0, 0], ["Rh", "2d", "1/3", "2/3", 0.5], ["Pd", "1a", 0, 0, 0], ["Zn", "3g", 0.7342, 0, 0.5]], "relaxed_in": "r²SCAN", "starting_structure": "a calculated one from the Open Quantum Materials Database"}, "ground_state": {"method": "r²SCAN", "program": "our DFT code", "energy_above_hull_meV_per_atom": 8, "magnetic_order": "none"}, "notes_on_the_results": {"notes": ["At Zr, Rh and Pd, a coarser mesh of k-points may change the gradient by up to a quarter, or by 0.04 × 10²¹ V/m² where it is small.", "Where the asymmetry is near 1, Vzz's sign and axis say little."]}, "run_times": {"this_property": ["Our DFT code, r²SCAN single point with electric field gradients (9 atoms, 3,456 k-points): 25 s on 16 vCPUs (AMD EPYC).", "Our DFT code, r²SCAN single point with electric field gradients (9 atoms, 1,539 k-points): 38 s on 4 vCPUs (AMD EPYC).", "Together these used 9.2 vCPU-minutes."]}}